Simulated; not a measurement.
{"formula": "LiYAsH", "space_group": "P4/nmm", "property": "band gap", "method": {"name": "HSE06, without phonons or spin–orbit coupling, but for the values that name the coupling", "program": "dft", "known_error": "In our tests on 150 semiconductors to which it gave 1 to 4 eV, HSE06 missed the measured gap by 0.3 eV on average, and was up to about 1 eV too narrow in ionic ones."}, "notes": ["In our tests on 16 gaps under 4 eV, HSE06 with the coupling was 0.2 eV narrower than measured on average, and it can be 1 eV narrower in an ionic crystal."], "values": {"band_gap_eV": 1.17, "gap_type": "indirect", "valence_top_at": "Z", "conduction_bottom_at": "Γ", "least_direct_gap_eV": 1.22, "least_direct_gap_at": "Z", "band_gap_with_spin_orbit_eV": 1.11}, "structure": {"origin_choice": 2, "cell": {"a": 3.857, "c": 8.337}, "sites": [["Li", "2a", 0.75, 0.25, 0], ["Y", "2c", 0.25, 0.25, 0.3469], ["As", "2c", 0.25, 0.25, 0.7954], ["H", "2b", 0.75, 0.25, 0.5]], "relaxed_in": "r²SCAN", "starting_structure": "a calculated one, made by putting other elements into a structure from the Materials Project or the Crystallography Open Database and relaxing it with the learned potential PET-OMat"}, "ground_state": {"method": "r²SCAN", "program": "dft", "energy_above_hull_meV_per_atom": 35, "band_gap_eV": 0.95, "magnetic_order": "none"}, "notes_on_the_results": {"notes": ["The gap with spin–orbit coupling is HSE06's, less the 0.06 eV that the coupling takes from the gap in r²SCAN on this structure."]}, "run_times": {"this_property": ["HSE06 single point with band energies (8 atoms, 128 k-points, bands at 2 k-points): 7 s on 16 vCPUs (AMD EPYC).", "r²SCAN+SOC single point with band energies (8 atoms, 128 k-points, with a search for the band edges over many further k-points): 4 s on 16 vCPUs (AMD EPYC).", "Together these used 2.9 vCPU-minutes.", "Of these, the runs added for a study of the band edges with spin–orbit coupling (methods run: r²SCAN+SOC) used 64 vCPU-seconds.", "A calculation may also rest on runs that weren't added for it."]}}